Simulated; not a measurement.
{"formula": "NaTaO3", "space_group": "Cmcm", "property": "effective masses", "method": {"name": "r²SCAN without spin–orbit coupling or phonons, as the bare bands' conductivity masses, averaged over each edge's carriers at 300 K", "program": "The DFT code and BoltzTraP2 26.3.1", "known_error": "In our tests against HSE06 with spin–orbit coupling, r²SCAN's mean masses were 8% off for the electrons of 12 semiconductors and 13% off for the holes of nine, which were mostly too light."}, "notes": ["A carrier's mass is the harmonic mean over directions.", "The distance to the next band is the least at one k-point, among the states within 0.1 eV of the edge.", "Spin–orbit coupling on its heavy atoms can change the masses markedly.", "Values are capped at 50 mₑ. A heavier mass is only rough, and the interpolation's noise can make it far too light.", "Coordinates of k are in the reciprocal axes of the conventional cell.", "The remaining notes are on the crystal's structure and ground state.", "The gap in r²SCAN is typically 20 to 30% too narrow, by our tests.", "With spin–orbit coupling a gap in r²SCAN is usually too narrow, so it needn't be nearer the real one than the gap without."], "values": {"electron_mass_mₑ": 0.5, "electron_masses_by_direction_mₑ": {"along c": 0.34, "along b": 0.34, "along a": 9.1}, "electron_density_of_states_mass_mₑ": 1.2, "effective_density_of_conduction_states_at_300_K_per_cm3": 3.3e+19, "conduction_bottom_at": "Γ", "distance_to_the_next_conduction_band_eV": 0.02, "hole_mass_mₑ": 1.9, "hole_masses_by_direction_mₑ": {"along b": 1.3, "along c": 1.3, "along a": "over 50"}, "hole_density_of_states_mass_mₑ": 4.5, "effective_density_of_valence_states_at_300_K_per_cm3": 2.4e+20, "valence_top_at": "near k = (0.35, 0, 0)", "distance_to_the_next_valence_band_eV": 0.16}, "structure": {"cell": {"a": 7.722, "b": 7.804, "c": 7.815}, "sites": [["Na", "4c", 0, 0.0034, 0.25], ["Na", "4c", 0, 0.5114, 0.25], ["Ta", "8d", 0.25, 0.25, 0], ["O", "8e", 0.2067, 0, 0], ["O", "8f", 0, 0.2915, 0.0392], ["O", "8g", 0.2097, 0.7436, 0.25]], "relaxed_in": "r²SCAN", "starting_structure": "a calculated one from the Materials Project"}, "ground_state": {"method": "r²SCAN", "program": "dft", "energy_above_hull_meV_per_atom": 0, "magnetic_order": "none"}, "notes_on_the_results": {"notes": ["Holes, whose edge lies at a point near k = (0.35, 0, 0): 1.30 mₑ along b, 1.33 along c and 52 along a, with a harmonic mean of 1.95. Their density-of-states mass, with all bands and valleys, is 4.48 mₑ. At the edge's own wavevector, the next band lies 0.38 eV lower. Among the states within 0.1 eV of the edge, that vertical distance falls to about 0.16 eV."]}, "run_times": {"this_property": ["r²SCAN single point with band energies, 6 runs (20 atoms, 36 k-points): from 9 s (bands at 50 k-points) to 27 s (bands at 320 k-points) on 16 vCPUs (AMD EPYC), summing to 1.7 min.", "r²SCAN single point with band energies (20 atoms, 36 k-points, bands at 2 k-points): 8 s on 4 vCPUs (AMD EPYC).", "BoltzTraP2, band interpolation and Boltzmann transport (20 atoms, 8 bands, 799 irreducible k-points): 30 s on 4 vCPUs (AMD EPYC).", "Together these used 29 vCPU-minutes."]}}